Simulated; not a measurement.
{"formula": "PbTa2V2O11", "space_group": "R-3m", "property": "infrared spectrum", "method": {"name": "r²SCAN, from the harmonic vibrations at Γ and the Born charges", "program": "dft", "known_error": "In our tests of r²SCAN on 200 measured infrared and Raman lines of 41 crystals, half of the frequencies were within 1.6% and nine in ten within 7%, soft ones worst, but no intensity was compared with a measurement."}, "notes": ["By symmetry, the optical modes are 5A1g + 6Eg, seen in Raman spectra alone; 7A2u + 9Eu, seen in infrared spectra alone; and 2A1u + A2g, seen in neither.", "Only a few kinds of bond are examined in naming a mode's motion, so it may also stretch others.", "The lines are at their harmonic, transverse frequencies, and a negative one is imaginary. Stability away from Γ wasn't calculated. Intensities are areas, averaged over directions and for a mole of the formula as it's written. A relative one has the largest as 100, and is null where symmetry forbids the line. Brackets give the direction of the field that is absorbed. Only the main shares of the kinetic energy are given.", "The values leave out spin–orbit coupling.", "The remaining notes are on the crystal's structure and ground state.", "In our tests on thirteen oxides of pentavalent V, the gap in r²SCAN was from 13% narrower than the measured one to 30% wider, and more often wider.", "With spin–orbit coupling a gap in r²SCAN is usually too narrow, so it needn't be nearer the real one than the gap without."], "caution": "Some of these results are doubtful; see the notes after them.", "structure": {"cell": {"a": 5.558, "c": 27.06}, "sites": [["Pb", "3a", 0, 0, 0], ["Ta", "6c", 0, 0, 0.1292], ["V", "6c", 0, 0, 0.3933], ["O", "6c", 0, 0, 0.3331], ["O", "9d", 0.5, 0, 0.5], ["O", "18h", 0.1609, 0.8391, 0.0793]], "relaxed_in": "r²SCAN", "starting_structure": "a calculated one from the Open Quantum Materials Database"}, "values": {"infrared_active_lines": 16, "strongest_line_cm-1": null, "as_calculated_for_the_unstable_structure": {"strongest_line_cm-1": 635, "its_intensity_km_per_mol": 12606, "total_intensity_km_per_mol": 28985, "highest_polar_longitudinal_frequency_cm-1": 1055, "lines": [{"frequency_cm-1": -60, "symmetry": "Eu (⊥ c)", "relative_intensity": 0, "raman_active": false, "kinetic_energy": "O 65%, Pb 29%"}, {"frequency_cm-1": 15, "symmetry": "A1u", "relative_intensity": null, "raman_active": false, "kinetic_energy": "O 100%"}, {"frequency_cm-1": 34, "symmetry": "A2u (∥ c)", "relative_intensity": 5, "raman_active": false, "kinetic_energy": "Pb 65%, O 23%"}, {"frequency_cm-1": 46, "symmetry": "Eu (⊥ c)", "relative_intensity": 0, "raman_active": false, "kinetic_energy": "Pb 44%, O 39%"}, {"frequency_cm-1": 125, "symmetry": "A2g", "relative_intensity": null, "raman_active": false, "kinetic_energy": "O 100%", "motion": "turns VO₄ groups"}, {"frequency_cm-1": 131, "symmetry": "Eg", "relative_intensity": null, "raman_active": true, "kinetic_energy": "O 66%, V 26%", "motion": "shifts VO₄ groups"}, {"frequency_cm-1": 141, "symmetry": "Eu (⊥ c)", "relative_intensity": 24, "raman_active": false, "kinetic_energy": "O 52%, Ta 33%", "motion": "shifts VO₄ groups"}, {"frequency_cm-1": 150, "symmetry": "A1u", "relative_intensity": null, "raman_active": false, "kinetic_energy": "O 100%", "motion": "turns VO₄ groups"}, {"frequency_cm-1": 171, "symmetry": "Eu (⊥ c)", "relative_intensity": 13, "raman_active": false, "kinetic_energy": "O 96%"}, {"frequency_cm-1": 180, "symmetry": "Eg", "relative_intensity": null, "raman_active": true, "kinetic_energy": "O 89%", "motion": "turns VO₄ groups"}, {"frequency_cm-1": 181, "symmetry": "A1g", "relative_intensity": null, "raman_active": true, "kinetic_energy": "V 43%, Ta 29%, O 28%", "motion": "shifts VO₄ groups"}, {"frequency_cm-1": 206, "symmetry": "A2u (∥ c)", "relative_intensity": 5, "raman_active": false, "kinetic_energy": "Ta 48%, V 25%, O 18%"}, {"frequency_cm-1": 241, "symmetry": "Eg", "relative_intensity": null, "raman_active": true, "kinetic_energy": "Ta 89%"}, {"frequency_cm-1": 267, "symmetry": "Eu (⊥ c)", "relative_intensity": 5, "raman_active": false, "kinetic_energy": "O 98%"}, {"frequency_cm-1": 269, "symmetry": "A1g", "relative_intensity": null, "raman_active": true, "kinetic_energy": "Ta 61%, V 26%"}, {"frequency_cm-1": 314, "symmetry": "A2u (∥ c)", "relative_intensity": 7, "raman_active": false, "kinetic_energy": "O 73%, V 19%", "motion": "bends VO₄ groups"}, {"frequency_cm-1": 339, "symmetry": "Eg", "relative_intensity": null, "raman_active": true, "kinetic_energy": "O 99%", "motion": "bends VO₄ groups"}, {"frequency_cm-1": 377, "symmetry": "Eu (⊥ c)", "relative_intensity": 0, "raman_active": false, "kinetic_energy": "O 99%"}, {"frequency_cm-1": 391, "symmetry": "A2u (∥ c)", "relative_intensity": 0, "raman_active": false, "kinetic_energy": "O 97%"}, {"frequency_cm-1": 405, "symmetry": "Eu (⊥ c)", "relative_intensity": 0, "raman_active": false, "kinetic_energy": "O 65%, V 34%", "motion": "bends VO₄ groups"}, {"frequency_cm-1": 418, "symmetry": "Eg", "relative_intensity": null, "raman_active": true, "kinetic_energy": "O 69%, V 31%", "motion": "bends VO₄ groups"}, {"frequency_cm-1": 418, "symmetry": "A1g", "relative_intensity": null, "raman_active": true, "kinetic_energy": "O 90%", "motion": "bends VO₄ groups"}, {"frequency_cm-1": 635, "symmetry": "Eu (⊥ c)", "relative_intensity": 100, "raman_active": false, "kinetic_energy": "O 92%", "motion": "stretches Ta–O"}, {"frequency_cm-1": 720, "symmetry": "Eg", "relative_intensity": null, "raman_active": true, "kinetic_energy": "O 68%, V 32%", "motion": "stretches V–O antisymmetrically"}, {"frequency_cm-1": 721, "symmetry": "Eu (⊥ c)", "relative_intensity": 32, "raman_active": false, "kinetic_energy": "O 74%, V 25%", "motion": "stretches V–O antisymmetrically"}, {"frequency_cm-1": 821, "symmetry": "A2u (∥ c)", "relative_intensity": 33, "raman_active": false, "kinetic_energy": "O 87%", "motion": "stretches V–O"}, {"frequency_cm-1": 947, "symmetry": "A1g", "relative_intensity": null, "raman_active": true, "kinetic_energy": "O 99%", "motion": "stretches V–O symmetrically"}, {"frequency_cm-1": 968, "symmetry": "A2u (∥ c)", "relative_intensity": 2, "raman_active": false, "kinetic_energy": "O 85%, V 15%", "motion": "stretches V–O"}, {"frequency_cm-1": 971, "symmetry": "A1g", "relative_intensity": null, "raman_active": true, "kinetic_energy": "O 69%, V 30%", "motion": "stretches V–O antisymmetrically"}, {"frequency_cm-1": 1043, "symmetry": "A2u (∥ c)", "relative_intensity": 2, "raman_active": false, "kinetic_energy": "O 96%", "motion": "stretches Ta–O"}]}}, "ground_state": {"method": "r²SCAN", "program": "dft", "energy_above_hull_meV_per_atom": 12, "magnetic_order": "none"}, "notes_on_the_results": {"notes": ["No line or strength counts as a value, since the structure is unstable.", "The Born charges, as means over directions and each element's atoms, are 3.45 for Pb, 8.58 for Ta, 4.25 for V and −2.65 for O. A line's dipole needn't follow from the mean Born charges, since their principal values run from 3.11 to 4.82 for V and from −7.19 to −0.85 for O.", "An imaginary frequency means that in r²SCAN the crystal would distort along that vibration. Moving the atoms along the vibration at 60i cm⁻¹ would lower the space group to Cm or C2, or further, depending on how its components are combined."]}, "run_times": {"this_property": ["r²SCAN DFPT Γ-point phonons, permittivity and Born charges with their ground state (16 atoms, 32 k-points, further k-points of its own for the field's response): 42 s on 16 vCPUs (Intel Xeon)."]}}